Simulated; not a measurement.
{"formula": "Ca2AgGeSi2", "space_group": "Fmmm", "property": "relaxed structure and formation energy", "method": {"name": "r²SCAN", "program": "dft", "known_error": "On alloys and other crystals with few anions or none in our tests, it missed measured formation enthalpies by 0.05 eV per atom and volumes by 1.5% on average. Its competing phases and elements may have used any of our builds. Put on one zero, their energies agreed within 0.13 meV per atom in nine of ten, but about one magnetic run in fifty ended in another state."}, "notes": ["A learned potential took the relaxation's first steps, and DFT finished it. No distortion of lower symmetry was looked for, except any that an order of spins or orbitals brings, so the crystal may be unstable against one.", "The hull is built from a list of measured and predicted phases of these elements, in the same method. Most of those were relaxed by a learned potential and then loosely by DFT, which in a few left the potential's cell as it was.", "In our tests the cohesive energies of 22 transition metals missed by 0.4 eV per atom on average, and a compound carries its elements' errors in proportion.", "The states at the Fermi level are averaged over about 0.1 eV.", "A label such as Ca1 counts that element's sites, in the structure's order.", "The formation energy is relative to fcc Ca, fcc Ag, diamond Ge and diamond Si.", "Our list of phases has no other structure of this formula, so none was compared."], "structure": {"cell": {"a": 8.377, "b": 8.659, "c": 14.475}, "sites": [["Ca", "8f", 0.25, 0.25, 0.25], ["Ca", "8h", 0, 0.2462, 0], ["Ag", "8i", 0, 0, 0.3371], ["Ge", "8i", 0, 0, 0.1625], ["Si", "16n", 0.2533, 0, 0.42]], "relaxed_in": "r²SCAN", "before_relaxation": {"source": "a guess, made by putting other elements into a known structure and scaling its cell", "space_group": "Fmmm", "cell": {"a": 8.177, "b": 9.141, "c": 14.158}, "sites": [["Ca", "8f", 0.25, 0.25, 0.25], ["Ca", "8h", 0, 0.2435, 0], ["Ag", "8i", 0, 0, 0.3366], ["Ge", "8i", 0, 0, 0.1674], ["Si", "16n", 0.2431, 0, 0.4177]]}}, "values": {"formation_energy_eV_per_atom": -0.525, "energy_above_hull_meV_per_atom": 1, "cohesive_energy_eV_per_atom": 3.9, "band_gap_eV": 0.0, "states_at_fermi_level_per_eV_per_atom": 0.14, "unenhanced_sommerfeld_coefficient_mJ_per_K2_per_mol_of_atoms": 0.32, "density_g_per_cm3": 4.01, "volume_Å3_per_atom": 21.87, "magnetic_order": "none", "dimensions_of_bonding": 3, "is_polar": false, "nearest_neighbours_Å": {"Si–Si": 2.31, "Ge–Si": 2.39, "Ag–Si": 2.44, "Ca–Ge": 3.17, "Ca–Ag": 3.22}, "neighbours": {"Ca1": "4 Ag at 3.27 Å, 4 Ge at 3.27 Å and 4 Si at 3.28 Å", "Ca2": "2 Ge at 3.17 Å, 8 Si (4 at 3.19 and 4 at 3.27 Å) and 2 Ag at 3.22 Å", "Ag": "2 Si at 2.44 Å, 1 Ge at 2.53 Å and 6 Ca (2 at 3.22 and 4 at 3.27 Å)", "Ge": "2 Si at 2.39 Å, 1 Ag at 2.53 Å and 6 Ca (2 at 3.17 and 4 at 3.27 Å)", "Si": "1 Si at 2.31 Å, 1 Ge at 2.39 Å, 1 Ag at 2.44 Å and 6 Ca (2 at 3.19, 2 at 3.27 and 2 at 3.28 Å)"}, "lowest_mixture_of_other_formulas": [{"formula": "Ca2AgSi3", "space_group": "Fmmm", "share_of_atoms": 0.667, "formation_energy_eV_per_atom": -0.516, "structure_is_from": "the Materials Project"}, {"formula": "CaGe2", "space_group": "R-3m", "share_of_atoms": 0.167, "formation_energy_eV_per_atom": -0.56, "structure_is_from": "the Materials Project"}, {"formula": "CaAgGe", "space_group": "Pnma", "share_of_atoms": 0.167, "formation_energy_eV_per_atom": -0.531, "structure_is_from": "the Materials Project"}], "energy_above_that_mixture_meV_per_atom": 1}, "notes_on_the_results": {"notes": ["No moments survive from a start with parallel spins.", "Its electrons could fill whole bands, but these overlap the next by at least 1.22 eV."]}, "run_times": {"relaxation_and_ground_state": ["The learned potential PET-MAD, first guess at the structure, which DFT may not use (12 atoms): 11 s on 4 vCPUs (AMD EPYC).", "r²SCAN single point, 3 runs (12 atoms): from 15 s (32 k-points, spin-polarised) to 19 s (147 k-points, spin-polarised, light settings) on 4 vCPUs (AMD EPYC), summing to 49 s.", "r²SCAN single point (12 atoms, 360 k-points): 9 s on 16 vCPUs (AMD EPYC).", "r²SCAN relaxation (12 atoms, 147 k-points, 6 steps): 13 s on 16 vCPUs (AMD EPYC).", "r²SCAN single point with band energies (12 atoms, 192 k-points, bands at 160 k-points): 17 s on 16 vCPUs (AMD EPYC).", "Together these used 14 vCPU-minutes."]}}